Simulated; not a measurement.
{"material": "amorphous Zn₆₆Hf₁₇Sn₁₇ oxide", "family": "amorphous oxide semiconductors", "design": {"base": "Zn", "second": "Sn", "second_percent": 17, "third": "Hf", "third_percent": 17, "fourth": null, "fourth_percent": 0}, "nominal_atomic_percent": {"Hf": 7.26, "O": 57.26, "Sn": 7.26, "Zn": 28.21}, "method": "The learned potential PET-MAD-S 1.6 cooled 6 melts of about 99 atoms (starting temperature 2600 to 2900 K) at 56 to 170 K/ps, with its pressure corrected to DFT's, to 45% of their starting temperature, and then to 300 K in a few ps. r²SCAN+rVV10 then relaxed each glass's atoms and volume at 0 K. Springs kept the hot anions from pairing. So fast a quench leaves more disorder than a real glass has, and the composition may really crystallise or unmix. VASP then calculated the cells in r²SCAN+rVV10 at one k-point, without spin. A cell counts as relaxed if no force is over 0.15 eV/Å. A learned potential proposes how the ions follow a strain or a field, and directions in which it slides are pinned. That can leave one cell's modulus a fifth too high. The moduli are Voigt's averages, an upper bound. Neighbours are counted within 1.32 times the cation's usual distance to its three nearest anions, and their means are over the cations. The mean bond length averages each kind of bond's median. The formation energy is from the elements' crystals and molecules, whose runs had their own cutoff and k-meshes, with no correction. The electrons' responses are plain r²SCAN's. ε∞ is from our DFT code, by perturbation theory on a 3×3×3 mesh, with the cells as VASP had relaxed them. The ions' part of κ is VASP's, with Born charges from a finite field at one k-point. The spectrum is VASP's, of independent electrons on a 3×3×3 mesh, with the empty bands raised by HSE06's shift. Tauc's line is fitted where α is 30,000 to 200,000 per cm, and no gap is given where it ends well below the cells' lowest transitions. The index is at 633 nm, from our DFT code's ε∞, with that spectrum's dispersion.", "check_against_measurements": {"summary": "Against measurements on dense films and bulk glasses of oxides and oxynitrides, this method's mean error, and its root-mean-square error in a change, were: density 1% low and 5% (45 cases); Young's modulus 18% low and 21% (29 cases); index 1% high and 3% (34 cases); dielectric constant κ 3% low and 37% (76 cases); Tauc gap 13% low and 23% (31 cases, and 1 with no value). Over amorphous materials of all sorts, they were 1% high and 2% for 50 bond lengths, and 1% high and 13% for 53 coordination numbers. No formation energy or thermal conductivity was compared. Those cases had ε∞ from VASP's finite field at one k-point, so the index and κ with our DFT code's ε∞ haven't been compared with measurements.", "properties": {"density": {"bar": "met", "least_change_taken_as_resolved": "12%"}, "Young's modulus": {"bar": "missed, with an error in a change of 21% (23% among films), against a bar of 11% and 64% for predicting no change", "least_change_taken_as_resolved": "26%"}, "refractive index": {"bar": "missed, with an error in a change of 4.1% among films, against a bar of 3.5% and 19% for predicting no change", "least_change_taken_as_resolved": "7%"}, "dielectric constant κ": {"bar": "missed, with an error in a change of 37% (45% among films), against a bar of 15% and 90% for predicting no change", "least_change_taken_as_resolved": "57%"}, "mean bond length": {"bar": "missed, with an error in a change of 2.7% among films, against a bar of 2% and 22% for predicting no change", "least_change_taken_as_resolved": "4%"}, "mean coordination number": {"bar": "missed, with an error in a change of 13% (15% among films), against a bar of 10% and 69% for predicting no change", "least_change_taken_as_resolved": "17%"}}}, "density_g_per_cm3": {"mean": 6.797, "standard_error": 0.088, "cells": 6}, "youngs_modulus_gpa": {"mean": 123.694, "standard_error": 5.613, "cells": 6}, "refractive_index": {"mean": 2.096, "standard_error": 0.019, "cells": 4}, "static_dielectric_constant": {"mean": 14.647, "standard_error": 0.698, "cells": 4}, "mean_coordination": {"mean": 4.96, "standard_error": 0.063, "cells": 6}, "mean_bond_length_angstrom": {"mean": 2.034, "standard_error": 0.004, "cells": 6}, "formation_energy_ev_per_atom": {"mean": -2.071, "standard_error": 0.007, "cells": 6}, "reuss_lower_bound_on_youngs_modulus_gpa": 118.797, "neighbours": {"Hf": {"O": {"number": 6.233, "median_distance_angstrom": 2.102}}, "O": {"Hf": {"number": 0.791, "median_distance_angstrom": 2.102}, "Sn": {"number": 0.729, "median_distance_angstrom": 2.065}, "Zn": {"number": 2.183, "median_distance_angstrom": 1.998}}, "Sn": {"O": {"number": 5.744, "median_distance_angstrom": 2.065}}, "Zn": {"O": {"number": 4.431, "median_distance_angstrom": 1.998}}}, "notes_on_the_results": {"remarks": ["1 of the 6 melts showed Bragg peaks at first, and ended amorphous only when cooled again, faster.", "HSE06's highest filled and lowest empty levels at Γ, which may be a defect's, lie 3.01, 2.90, 3.04, 2.96 eV apart in the cells. It puts the six levels on each side of the gap 1.24 eV further apart, on average, than r²SCAN does.", "No Tauc gap is given, since the fitted line ends below the cells' lowest transitions.", "The cells' own indices are 2.105, 2.051, 2.142, 2.086, and those cells' mean density is 6.738 g/cm³."]}, "run_times": ["melt and quench on the learned potential PET-MAD-S 1.6, 6 runs (96 to 103 atoms): 2,173 to 4,240 s each on 16 vCPUs (AMD EPYC, Intel Xeon).", "r²SCAN response to a field in our DFT code, 4 runs (96 to 98 atoms): 30 to 33 s each on one H100."]}